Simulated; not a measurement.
{"formula": "Sc2IrSi", "space_group": "P2_1/m", "property": "orbital make-up of the electronic states", "method": {"name": "r²SCAN, with Löwdin's projections of the states", "program": "our DFT code", "known_error": "In our tests on 61 crystals, our DFT code and VASP agreed within 0.05 eV on a centre and 1 point on a share nine times in ten, but another choice of orbitals often changes a share by 10 to 60% of itself, and typically moves a centre by 0.1 eV, or by 0.3 for an early metal's d and 0.7 for a metal's p."}, "notes": ["Our DFT code projects the states on free atoms' orbitals, made orthogonal by Löwdin's method, and our own script averages over energy, so counts and shares are approximate.", "A shell's centre is the mean energy of the middle 80% of its filled states, over all its element's atoms, and its marks are the means around their 10% and 90% points. Its count includes its share of the bonds, so a formally empty shell has one too.", "Energies are from the Fermi level, and states are counted down to −12 eV, or −17 for Sc 3d and Si 3p. A shell may have gaps between its marks, so its centre is a mean and needn't be a level. Weight in a distant band can pull a mark far out, and the centre too.", "Densities of states are of both spins, and are converged to about 5%, except beside narrow peaks and in dips. Those at the Fermi level are averaged over about 0.1 eV, so beside a steep edge they take in its tail.", "The rest of the states lies in shells that aren't named, such as most elements' outer s, or in no orbital, as between the atoms. Most metals' empty p shells aren't projected on, so their neighbours' counts and shares take in part of that weight.", "The d shell of Sc is wide enough to take in part of the neighbours' states, so its weight in the filled states and at the Fermi level can be too high.", "These states are calculated without spin–orbit coupling, which would split Ir 5d."], "values": {"filled_shells": {"Sc 3d": {"electrons_per_atom": 1.9, "centre_eV": -2.11, "lower_mark_eV": -5.2, "upper_mark_eV": -0.4}, "Ir 5d": {"electrons_per_atom": 8.1, "centre_eV": -2.91, "lower_mark_eV": -4.4, "upper_mark_eV": -1.3}, "Si 3p": {"electrons_per_atom": 3.2, "centre_eV": -3.05, "lower_mark_eV": -5.3, "upper_mark_eV": -0.5}}, "states_at_the_fermi_level_per_eV_per_atom": 0.45, "mean_states_per_eV_per_atom_in_ranges_from_the_fermi_level": {"−1.5 to 0 eV": 0.65, "−0.3 to 0 eV": 0.5, "0 to 0.3 eV": 0.41, "0 to 1.5 eV": 0.59}, "shares_at_the_fermi_level_percent": {"Sc 3d": 46, "Si 3p": 23, "Ir 5d": 17, "the rest": 14}, "states_at_the_fermi_level_per_eV_per_atom_of_its_element": {"Sc 3d": 0.41, "Ir 5d": 0.3, "Si 3p": 0.41}}, "structure": {"cell": {"a": 5.517, "b": 4.339, "c": 6.552, "beta": 114.25}, "sites": [["Sc", "2e", 0.1476, 0.25, 0.3991], ["Sc", "2e", 0.2449, 0.25, 0.913], ["Ir", "2e", 0.6284, 0.25, 0.329], ["Si", "2e", 0.6566, 0.25, 0.758]], "relaxed_in": "r²SCAN", "starting_structure": "a calculated one from the Alexandria database"}, "ground_state": {"method": "r²SCAN", "program": "our DFT code", "energy_above_hull_meV_per_atom": 102, "magnetic_order": "none"}, "notes_on_the_results": {"notes": ["Within 1.5 eV of the Fermi level the density of states, per eV and atom and averaged over about 0.1 eV, is highest (1.13) at −0.70 eV. It stays above half of that from −1.08 to −0.33 eV. Within 1.5 eV of the Fermi level it is lowest (0.24) at +0.50 eV."]}, "run_times": {"this_property": ["Our DFT code, r²SCAN single point with density of states (8 atoms, 336 k-points, 2,145-point k-mesh for the density of states): 46 s on 16 vCPUs (Intel Xeon)."]}}